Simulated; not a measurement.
{"title": "First ligand exchange, on α-cristobalite SiO₂(101) with 4.9 single silanols per nm²: ZrCp(NMe₂)₃ binds at O–H and loses Cp as CpH", "sort": "first ligand exchange", "process": "Steps of this sort occur in a precursor's half-cycle of atomic layer deposition. These molecules and this surface are one of many combinations that were calculated for comparison, and need not be a working process.", "equation": "O–H* + ZrCp(NMe₂)₃ → O–Zr(NMe₂)₃* + CpH", "notation": "A star marks what is bound to the surface. Cp is cyclopentadienyl and NMe₂ is dimethylamido.", "surface": "α-cristobalite SiO₂(101) with 4.9 single silanols per nm²", "molecules": ["ZrCp(NMe₂)₃, (cyclopentadienyl)tris(dimethylamido)zirconium", "CpH, cyclopentadiene"], "series": [{"series": "on several surfaces: ZrCp(NMe₂)₃ binds at X–H and loses Cp as CpH", "what_changes": "the surface", "here": "α-cristobalite SiO₂(101) with 4.9 single silanols per nm²"}, {"series": "on α-cristobalite SiO₂(101) with 4.9 single silanols per nm²: M(C₅H₅)(NMe₂)₃ binds at O–H and loses Cp as CpH", "what_changes": "the central atom M", "here": "Zr"}, {"series": "on α-cristobalite SiO₂(101) with 4.9 single silanols per nm²: ZrCp(NMe₂)₃ binds at O–H and loses L as HL", "what_changes": "which ligand L reacts", "here": "Cp"}], "method": {"slab": "The slab was cut from the bulk crystal, with two sheets of tetrahedra. Its lowest layers are held at the bulk's places, and their cut bonds are capped with H. Its top was annealed with the learned potential PET-MAD-S 1.6, and r²SCAN+rVV10 then chose among several forms. The cell has r²SCAN+rVV10's own lattice constants. For this record DFT relaxed all but the 40 held atoms of the slab's 112 (Si₃₂H₁₆O₆₄), in a periodic cell of 12.86 by 12.86 Å at 99° (1.63 nm²) that is 27.5 Å high. Any DFT that went into making the slab beforehand, as for its lattice constants, was done in our DFT code, another plane-wave PAW code.", "dft": "Plane-wave PAW DFT in VASP 6.6.1, with a cutoff of 500 eV, the Γ point alone, Gaussian smearing of 0.01 eV and a dipole correction. Each gas is one molecule in a box, at the same cutoff. The PAW datasets are VASP's C_GW_new, H_GW, N_GW_new, O_GW_new, Si and Zr_sv_GW, whose projectors are applied in real space on slabs. Structures were converged on r²SCAN+rVV10's own forces, to 0.03 eV/Å unless a doubt says otherwise, by our optimiser, in which a learned potential only chooses the next point. Each energy is then a single point from a fresh start, with its total moment held at a whole number. Where a closed shell on a slab had orbitals that polarise easily, or a narrow gap, a start with opposed moments was tried too, and a triplet if that won, if the gap was narrow or, in r²SCAN+rVV10, if one atom had filled and empty levels close together. A molecule with a small gap was tried at other total moments. Other methods began from r²SCAN+rVV10's moments, and on a slab kept an open shell's total. The lowest state is given, and that search can miss a lower one. The values in HSE06-D3(BJ), rev-vdW-DF2 and RPBE are such single points on r²SCAN+rVV10's structures, and not those methods' own minima or saddles. RPBE has no dispersion term, so can put a state that dispersion binds, as it does a large adsorbed molecule, far too high. Short launches in RPBE start each run, seed its spins, and print the charges of r²SCAN+rVV10's orbitals, which they then hold still. Their energies and forces, of which VASP can warn, aren't used.", "search": "Paths were searched with the potential PET-MAD (PET-MAD-S 1.6, learned from r²SCAN without spin), with D3(BJ) added. From 16 choices of reacting atoms it relaxed 217 poses with the bonds half made, tried to climb from 32 of them to saddles, and drove the bonds from 20 other starts, and found 46 paths, repeats included. The choices were of these sorts: at an OH bonded to one Si, with that group's own hydrogen; at an OH bonded to one Si, with the proton of a neighbour, an OH bonded to one Si; at an OH bonded to one Si, with that group's own hydrogen, from a start that also touches an OH bonded to one Si. A second learned potential made 182 further searches for saddles and relaxed 200 poses of the adsorbed gas. The path that is given began as the second potential's proposal. 7 of the lowest paths were then tried in DFT. The record gives one that runs downhill from the gas if there is one, and otherwise the lowest, preferring those without side reactions. Each saddle has a negative curvature in DFT, and was followed down on both sides. A lower path, or another reaction altogether, may exist. Any barrier between the gas and the path's start wasn't searched for in DFT.", "clusters": "A value “on a cluster” is the slab's in HSE06-D3(BJ), plus the named method's less HSE06-D3(BJ)'s on C11H35N3O3Si3Zr, which is cut from each structure around the reacting atoms, with H on its 9 cut bonds. A gas is its own cluster. Those runs are PySCF's, all-electron and scalar-relativistic (X2C), with density fitting and no counterpoise correction. The functionals are in x2c-TZVPPall with added diffuse functions, and the VV10 and rVV10 terms are evaluated on densities that were converged without them. Whatever the cluster leaves out, such as most of a molecule's binding by dispersion, stays the hybrid's. As a test of the cut, the change from r²SCAN+rVV10 to HSE06-D3(BJ) in the barrier differs by 0.03 eV between cluster and slab, or 4% of that value. In six other cases, ωB97M-V's values on a cluster lay a mean 0.07 eV (6%) from its values on the whole slab in our DFT code, mostly binding more, and 0.19 eV (25%) for one adsorption.", "zero_point_terms": "They are harmonic, from the vibrations of 20 atoms at and around the reacting bonds, with all the others held. Each is for r²SCAN+rVV10's own states, and needn't suit a method whose value is between others. None is given for a value whose free molecule isn't wholly among those atoms. DFT's are from central differences of 0.03 Å, which soften the turning of an X–H, so that a free H₂'s or HF's reads up to about 200i cm⁻¹. "}, "known_errors": ["This sort of step missed our check against measurements. Against 4 measured apparent activation energies, of silanes with silica's OH and of water with Al–CH₃, with zero-point terms added, r²SCAN+rVV10 was off by 0.27 eV on average (31% of their mean size), and too low in 2. On the same structures the error was 0.26 eV (30%) in HSE06-D3(BJ), 0.28 eV (33%) in rev-vdW-DF2, 0.48 eV (56%) in RPBE. Of 5 differences over 0.3 eV between those cases, r²SCAN+rVV10 had the right sign in 3, and was off by 0.45 eV (55%) on average. One reference was measured in supercritical CO₂, and one is our slope through two measured rates. No barrier of a metal precursor, or on a nitride, was checked. As a rough test of energies, one molecule's ligand exchanges in r²SCAN+rVV10 released this share of a whole cycle's measured heat, which includes the film's condensation: 72% for Al₂O₃. These checks, and any counts of repeated searches, are from calculations in our DFT code, another code. On our DFT code's structures for 81 cases, VASP's barriers and energies differed from that code's by a mean 0.016 eV in r²SCAN+rVV10 (1.4% of their mean size), by 0.009 eV or less in HSE06-D3(BJ) and RPBE (under 1%), and by 0.031 eV in rev-vdW-DF2 (3%). In the 38 quickest of 64 cases that were repeated whole, r²SCAN+rVV10's values differed by a median 0.013 eV (1%). But three of those searches ended with another path or site, and had values up to fourfold, or 1.5 eV, apart.", "In 97 random steps of this kind, searched with one potential, a second search with twice the tries found a path more than 0.1 eV lower, or one with no barrier, in 16, where barriers averaged 0.9 eV. Three slower ones hadn't ended, and neither search can find a mechanism that wasn't among its routes.", "In our DFT code, a finer k-mesh moved barriers and reaction energies by under 0.01 eV on average (under 1%), and by 0.17 eV at most.", "Energies are electronic ones, extrapolated to no smearing, with no zero-point, thermal or entropy terms and no spin–orbit coupling. They hold for this slab and coverage, and the slab's size wasn't varied for this case."], "doubts": ["Some of these results are doubtful; see the notes after them."], "reacting_bonds": {"site_and_mechanism": "at an OH bonded to one Si, with that group's own hydrogen, from a start that also touches an OH bonded to one Si (as the search began, since a pair that it drew together doesn't meet on the path)", "bonds_to_form": ["H110–C115", "Zr113–O106"], "bonds_to_break": ["O106–H110"], "pairs_that_the_search_drew_together": ["Zr113–O98"], "bonds_free_to_break_or_stay": ["Zr113–C114", "Zr113–C115", "Zr113–C116", "Zr113–C117", "Zr113–C118"]}, "outcome": "One saddle was found on the path.", "values": [{"quantity": "barrier", "definition": "The energy of the saddle less that of the adsorbed complex. The path itself starts 0.59 eV above the latter, and no barrier between those two was calculated.", "eV": {"r²SCAN+rVV10": 0.83, "HSE06-D3(BJ)": 0.94, "rev-vdW-DF2": 0.8, "RPBE": 1.18, "ωB97M-V on a cluster": 1.03}, "agreement": "The slab's 3 methods with dispersion span 0.14 eV, or 17% of r²SCAN+rVV10's value.", "zero_point_term_to_add_eV": {"r²SCAN+rVV10": -0.15}}, {"quantity": "saddle's energy from the gas", "definition": "The energy of the saddle less that of the reactants apart. It's negative where the saddle lies below the gas's level.", "eV": {"r²SCAN+rVV10": -0.28, "HSE06-D3(BJ)": -0.2, "rev-vdW-DF2": -0.19, "RPBE": 1.52, "ωB97M-V on a cluster": -0.08}, "agreement": "The slab's 3 methods with dispersion agree on the sign, and span 0.09 eV, or 32% of r²SCAN+rVV10's value. RPBE, without dispersion, has the opposite sign to r²SCAN+rVV10."}, {"quantity": "reverse barrier, with further reactions", "definition": "The energy of the saddle less that of the path's end. It isn't that of the equation as written, since other bonds have changed too (in the path's end, H104–N143 formed).", "eV": {"r²SCAN+rVV10": 1.22, "HSE06-D3(BJ)": 1.36, "rev-vdW-DF2": 1.3, "RPBE": 1.54, "ωB97M-V on a cluster": 1.44}, "agreement": "The slab's 3 methods with dispersion span 0.14 eV, or 11% of r²SCAN+rVV10's value.", "zero_point_term_to_add_eV": {"r²SCAN+rVV10": -0.17}}, {"quantity": "largest rise", "definition": "Each method's own largest rise from one state to a later one, between the reactants and the products, among the states that it calculated. In r²SCAN+rVV10 it's from the adsorbed complex to the saddle.", "eV": {"r²SCAN+rVV10": 0.83, "HSE06-D3(BJ)": 0.94, "rev-vdW-DF2": 0.8, "RPBE": 1.52, "ωB97M-V on a cluster": 1.03}, "agreement": "The slab's 3 methods with dispersion span 0.14 eV, or 17% of r²SCAN+rVV10's value.", "zero_point_term_to_add_eV": {"r²SCAN+rVV10": -0.15}}, {"quantity": "adsorption energy", "definition": "The energy of the adsorbed complex less that of the reactants apart. It's negative where the gas binds, before it reacts. Only places near the reacting sites were searched.", "eV": {"r²SCAN+rVV10": -1.11, "HSE06-D3(BJ)": -1.14, "rev-vdW-DF2": -0.98, "RPBE": 0.34, "ωB97M-V on a cluster": -1.1}, "agreement": "The slab's 3 methods with dispersion agree on the sign, and span 0.16 eV, or 14% of r²SCAN+rVV10's value. RPBE, without dispersion, has the opposite sign to r²SCAN+rVV10."}, {"quantity": "reaction energy, with further reactions", "definition": "The energy of the products apart less that of the reactants apart. It's negative where the step releases energy. The surface after was relaxed from this path's end, and may not be in its lowest form. It isn't that of the equation as written, since other bonds have changed too (in the surface after the step, O100–Zr113 and H104–N143 formed, and Zr113–N143 parted).", "eV": {"r²SCAN+rVV10": -2.02, "HSE06-D3(BJ)": -2.07, "rev-vdW-DF2": -1.91, "RPBE": -1.05, "ωB97M-V on a cluster": -2.21}, "agreement": "The slab's 3 methods with dispersion agree on the sign, and span 0.16 eV, or 8% of r²SCAN+rVV10's value. RPBE, without dispersion, has the same sign as r²SCAN+rVV10."}, {"quantity": "reaction energy to the lowest product found", "definition": "The same equation's energy, to the lowest product of a separate search over sites and conformers, which a learned potential proposed and DFT relaxed. No path to that product was calculated. This case's series take this value. Its route or site, before it relaxed: at an OH bonded to one Si, with that group's own hydrogen. In it O98 is bonded to Si74 and Zr113; Zr113 is bonded to O98, N134, N125, N143 and O105.", "eV": {"r²SCAN+rVV10": -0.94, "HSE06-D3(BJ)": -1.02, "rev-vdW-DF2": -0.91, "RPBE": -0.28}, "agreement": "The slab's 3 methods with dispersion agree on the sign, and span 0.11 eV, or 12% of r²SCAN+rVV10's value. RPBE, without dispersion, has the same sign as r²SCAN+rVV10."}, {"quantity": "reaction energy before anything leaves, with further reactions", "definition": "The energy of the path's end less that of the reactants apart. It isn't that of the equation as written, since other bonds have changed too (in the path's end, H104–N143 formed).", "eV": {"r²SCAN+rVV10": -1.51, "HSE06-D3(BJ)": -1.57, "rev-vdW-DF2": -1.49, "RPBE": -0.02, "ωB97M-V on a cluster": -1.52}, "agreement": "The slab's 3 methods with dispersion agree on the sign, and span 0.08 eV, or 5% of r²SCAN+rVV10's value."}, {"quantity": "desorption energy of what leaves, with further reactions", "definition": "The energy of the products apart less that of the path's end. It includes the surface's relaxation afterwards, and no barrier to it was searched for. It isn't that of the equation as written, since other bonds have changed too (in the surface after the step, O100–Zr113 and H104–N143 formed, and Zr113–N143 parted; in the path's end, H104–N143 formed).", "eV": {"r²SCAN+rVV10": -0.51, "HSE06-D3(BJ)": -0.51, "rev-vdW-DF2": -0.41, "RPBE": -1.02, "ωB97M-V on a cluster": -0.69}, "agreement": "The slab's 3 methods with dispersion agree on the sign, and span 0.10 eV, or 20% of r²SCAN+rVV10's value. RPBE, without dispersion, has the same sign as r²SCAN+rVV10.", "zero_point_term_to_add_eV": {"r²SCAN+rVV10": -0.01}}], "rate_constants": {"about": "log₁₀ of rates in s⁻¹ over one saddle at one site, by harmonic transition-state theory. Each takes its method's energies, and r²SCAN+rVV10's quantum vibrations of the atoms that the zero-point terms cover, with those under 50 cm⁻¹ raised to that. The spread is that of the methods with dispersion. It isn't the whole error, since tunnelling, other paths, anharmonic motion and the other atoms' entropy are left out. None is given where a barrier is too low for the theory, or from a molecule that the method binds by under 3kT. They haven't been checked against measurements, and aren't rates of growth or etching.", "tables": [{"of": "From the adsorbed complex over the saddle. The molecule can desorb instead, so this doesn't rank gases by how readily they react.", "rates": [{"celsius": 100, "log10_per_second": {"r²SCAN+rVV10": 3.5, "HSE06-D3(BJ)": 2.0, "rev-vdW-DF2": 4.0, "RPBE": null, "ωB97M-V on a cluster": 0.9}, "spread_in_decades": 3.1}, {"celsius": 200, "log10_per_second": {"r²SCAN+rVV10": 5.5, "HSE06-D3(BJ)": 4.3, "rev-vdW-DF2": 5.9, "RPBE": null, "ωB97M-V on a cluster": 3.4}, "spread_in_decades": 2.5}, {"celsius": 300, "log10_per_second": {"r²SCAN+rVV10": 6.8, "HSE06-D3(BJ)": 5.8, "rev-vdW-DF2": 7.1, "RPBE": null, "ωB97M-V on a cluster": 5.1}, "spread_in_decades": 2.0}, {"celsius": 400, "log10_per_second": {"r²SCAN+rVV10": 7.8, "HSE06-D3(BJ)": 6.9, "rev-vdW-DF2": 8.0, "RPBE": null, "ωB97M-V on a cluster": 6.3}, "spread_in_decades": 1.7}]}]}, "notes": ["HSE06-D3(BJ)'s exact exchange is on VASP's coarser grid (PRECFOCK = Fast). "], "states": {"about": "All of these are r²SCAN+rVV10's, unless a key names another method. An atom's number is its place in the cell, and a bonded neighbour is any atom within about 1.3 times the sum of the covalent radii, which at a saddle can be a mere contact. Energies count from the surface before the step, with any arriving gas far away. An imaginary wavenumber is from DFT's curvature along a direction that the optimiser's model gave, so its size is roughly a lower limit. Stiff vibrations are the harmonic ones above 1300 cm⁻¹, of the atoms around the reacting bonds alone. A slab's gap and edges are those of the whole thin slab at its k-points, surface states and underside included, so they aren't the material's own. Where a molecule has no bound empty level, its LUMO is a state of its box. The dipole is the whole cell's, and is positive where its positive end is on top. Bader's charges are from VASP's smooth valence density, in basins that critic2 found, and in tests lay up to 0.23 e from those of our DFT code (about 6% of Si's, and 10% of H's). Bader's charges are left out where their basins were doubtful, and on a slab with covalent bonds between like atoms, where their signs can mislead. Hirshfeld's are on another scale, and are usually several times smaller. ", "in_order": [{"state": "the surface before the step", "is": "a minimum", "lengths_Å": {"O106–H110": 0.96}, "stiff_vibrations_per_cm": [3699, 3706, 3775], "bonded_neighbours_Å": {"O98": "H102 0.97, Si74 1.63", "O106": "H110 0.96, Si82 1.63", "H110": "O106 0.96"}, "bader_charges_e": {"O98": -1.5, "O106": -1.47, "H110": 0.67}, "hirshfeld_charges_e": {"O98": -0.29, "O106": -0.28, "H110": 0.17}, "gap_eV": {"r²SCAN+rVV10": 6.71, "HSE06-D3(BJ)": 7.75}, "band_edges_from_the_vacuum_eV": {"r²SCAN+rVV10": {"highest_filled": -8.31, "lowest_empty": -1.6}, "HSE06-D3(BJ)": {"highest_filled": -9.2, "lowest_empty": -1.44}}, "dipole_e_Å": -0.1}, {"state": "the arriving gas", "is": "a molecule of ZrC₁₁H₂₃N₃", "lengths_Å": {"Zr113–C114": 2.59, "Zr113–C115": 2.59, "Zr113–C116": 2.57, "Zr113–C117": 2.54, "Zr113–C118": 2.56}, "bonded_neighbours_Å": {"Zr113": "N125 2.06, N143 2.06, N134 2.07, C117 2.54, C118 2.56, C116 2.57, C115 2.59, C114 2.59", "C114": "H119 1.08, C118 1.41, C115 1.42, Zr113 2.59", "C115": "H120 1.08, C116 1.41, C114 1.42, Zr113 2.59", "C116": "H121 1.08, C115 1.41, C117 1.42, Zr113 2.57", "C117": "H122 1.08, C116 1.42, C118 1.42, Zr113 2.54", "C118": "H123 1.08, C114 1.41, C117 1.42, Zr113 2.56"}, "hirshfeld_charges_e": {"C114": -0.09, "C115": -0.1, "C116": -0.09, "C117": -0.1, "C118": -0.1}, "homo_lumo_gap_eV": {"r²SCAN+rVV10": 3.53, "HSE06-D3(BJ)": 4.4}}, {"state": "the adsorbed complex", "is": "a minimum off the path, the lowest that was found with the gas whole, which may lie at another site", "energy_eV": -1.11, "lengths_Å": {"Zr113–C114": 2.51, "Zr113–C115": 2.53, "Zr113–C116": 2.57, "Zr113–C117": 2.6, "Zr113–C118": 2.56, "N134–H102": 1.63, "C133–H102": 2.29}, "bonded_neighbours_Å": {"H102": "O98 1.04", "Zr113": "N125 2.03, N143 2.04, N134 2.16, C114 2.51, C115 2.53, C118 2.56, C116 2.57, C117 2.60, C144 2.83", "C114": "H119 1.08, C115 1.42, C118 1.42, Zr113 2.51", "C115": "H120 1.08, C116 1.41, C114 1.42, Zr113 2.53", "C116": "H121 1.08, C115 1.41, C117 1.42, Zr113 2.57", "C117": "H122 1.08, C118 1.41, C116 1.42, Zr113 2.60", "C118": "H123 1.08, C117 1.41, C114 1.42, Zr113 2.56", "C133": "H138 1.09, H137 1.10, H136 1.10, N134 1.46", "N134": "C133 1.46, C135 1.47, Zr113 2.16"}, "hirshfeld_charges_e": {"H102": 0.09, "C114": -0.09, "C115": -0.09, "C116": -0.09, "C117": -0.09, "C118": -0.09, "C133": -0.07, "N134": -0.23}, "gap_eV": {"r²SCAN+rVV10": 3.89, "HSE06-D3(BJ)": 4.78}, "dipole_e_Å": 0.72}, {"state": "the path's start", "is": "a minimum", "energy_eV": -0.52, "lengths_Å": {"H110–C115": 1.96, "Zr113–O106": 2.37, "O106–H110": 1.01, "Zr113–O98": 5.05, "Zr113–C114": 3.43, "Zr113–C115": 3.86, "Zr113–C116": 3.42, "Zr113–C117": 2.56, "Zr113–C118": 2.6}}, {"state": "the saddle", "is": "a saddle", "energy_eV": -0.28, "lengths_Å": {"H110–C115": 1.37, "Zr113–O106": 2.24, "O106–H110": 1.29, "Zr113–O98": 4.96, "Zr113–C114": 3.34, "Zr113–C115": 3.63, "Zr113–C116": 3.34, "Zr113–C117": 2.69, "Zr113–C118": 2.69}, "angles_deg": {"O106–H110–C115": 169, "Zr113–C115–H110": 43, "H110–O106–Zr113": 101, "C114–Zr113–O106": 60, "C115–Zr113–O106": 46, "C116–Zr113–O106": 60, "C117–Zr113–O106": 83, "C118–Zr113–O106": 83}, "imaginary_wavenumber_per_cm": 972, "bonded_neighbours_Å": {"O98": "H102 0.97, Si74 1.62", "O106": "Si82 1.62, Zr113 2.24", "H110": "C115 1.37", "Zr113": "N125 2.06, N134 2.08, N143 2.09, O106 2.24, C117 2.69, C118 2.69", "C114": "H119 1.08, C118 1.39, C115 1.44", "C115": "H120 1.08, H110 1.37, C116 1.44, C114 1.44", "C116": "H121 1.08, C117 1.39, C115 1.44", "C117": "H122 1.08, C116 1.39, C118 1.45, Zr113 2.69", "C118": "H123 1.08, C114 1.39, C117 1.45, Zr113 2.69"}, "hirshfeld_charges_e": {"O98": -0.28, "O106": -0.33, "H110": 0.07, "C114": -0.04, "C115": -0.09, "C116": -0.04, "C117": -0.11, "C118": -0.11}, "gap_eV": {"r²SCAN+rVV10": 3.61, "HSE06-D3(BJ)": 4.53}, "dipole_e_Å": 0.4}, {"state": "the path's end", "is": "a minimum", "energy_eV": -1.51, "lengths_Å": {"H110–C115": 1.1, "Zr113–O106": 1.97, "O106–H110": 2.83, "Zr113–O98": 4.47, "Zr113–C114": 2.88, "Zr113–C115": 3.76, "Zr113–C116": 4.22, "Zr113–C117": 3.85, "Zr113–C118": 2.98}, "bonded_neighbours_Å": {"O98": "H102 0.97, Si74 1.63", "O106": "Si82 1.61, Zr113 1.97", "H110": "C115 1.10", "Zr113": "O106 1.97, N125 2.02, N134 2.03, N143 2.27, C114 2.88", "C114": "H119 1.08, C118 1.36, C115 1.49, Zr113 2.88", "C115": "H110 1.10, H120 1.10, C116 1.49, C114 1.49", "C116": "H121 1.08, C117 1.35, C115 1.49", "C117": "H122 1.08, C116 1.35, C118 1.46", "C118": "H123 1.09, C114 1.36, C117 1.46"}, "hirshfeld_charges_e": {"O98": -0.28, "O106": -0.39, "H110": 0.05, "C114": -0.06, "C115": -0.07, "C116": -0.02, "C117": -0.06, "C118": -0.05}, "gap_eV": {"r²SCAN+rVV10": 3.34, "HSE06-D3(BJ)": 4.27}, "dipole_e_Å": 1.2, "other_bonds_since_the_reactants": "H104–N143 formed, and O100–H104 parted"}, {"state": "the surface after the step", "is": "a minimum", "lengths_Å": {"Zr113–O106": 2.03, "Zr113–O98": 4.68}, "stiff_vibrations_per_cm": [1372, 3430, 3759], "bonded_neighbours_Å": {"O98": "H102 0.97, Si74 1.62", "O106": "Si82 1.60, Zr113 2.03", "Zr113": "N134 2.02, N125 2.12, N143 2.56, O100 2.02, O106 2.03, C135 2.86"}, "bader_charges_e": {"O98": -1.49, "O106": -1.48, "Zr113": 2.52}, "hirshfeld_charges_e": {"O98": -0.28, "O106": -0.41}, "gap_eV": {"r²SCAN+rVV10": 3.96, "HSE06-D3(BJ)": 4.94}, "band_edges_from_the_vacuum_eV": {"r²SCAN+rVV10": {"highest_filled": -5.14, "lowest_empty": -1.18}, "HSE06-D3(BJ)": {"highest_filled": -5.77, "lowest_empty": -0.83}}, "dipole_e_Å": 0.73, "other_bonds_since_the_reactants": "O100–Zr113 and H104–N143 formed, and O100–H104 and Zr113–N143 parted"}, {"state": "the leaving gas", "is": "a molecule of C₅H₆", "lengths_Å": {"H110–C115": 1.1}, "bonded_neighbours_Å": {"H110": "C115 1.10", "C114": "H119 1.08, C118 1.35, C115 1.50", "C115": "H110 1.10, H120 1.10, C114 1.50, C116 1.50", "C116": "H121 1.08, C117 1.35, C115 1.50", "C117": "H122 1.08, C116 1.35, C118 1.46", "C118": "H123 1.08, C114 1.35, C117 1.46"}, "hirshfeld_charges_e": {"H110": 0.06, "C114": -0.05, "C115": -0.07, "C116": -0.05, "C117": -0.06, "C118": -0.06}, "homo_lumo_gap_eV": {"r²SCAN+rVV10": 4.14, "HSE06-D3(BJ)": 4.99}}]}, "structures": {"about": "Positions in Å of the reacting groups and the atoms that hold them, with the vacuum along +z. The slab is periodic in its plane, so two bonded atoms may be printed a cell apart. The minima and saddles are r²SCAN+rVV10's.", "the path's start": "Si74 1.22 10.62 12.38; Si82 1.29 15.51 12.78; O98 1.45 11.20 13.88; H102 2.38 11.31 14.15; H104 -1.90 14.33 14.56; O106 1.14 14.92 14.31; H110 2.03 14.57 14.64; Zr113 0.19 15.37 16.44; C114 3.53 16.02 15.98; C115 3.84 14.79 15.36; C116 3.18 13.76 16.06; C117 2.44 14.35 17.11; C118 2.67 15.76 17.07; H119 3.87 16.99 15.66; H120 4.48 14.67 14.50; H121 3.25 12.70 15.85; H122 2.00 13.80 17.95; H123 2.38 16.48 17.82; C124 -1.36 18.06 16.96; N125 -0.42 17.33 16.13; C126 0.53 18.24 15.49; H127 -0.83 18.67 17.71; H128 -1.98 18.75 16.37; H129 -2.03 17.38 17.49; H130 1.09 18.82 16.25; H131 0.02 18.96 14.84; H132 1.26 17.70 14.89; C133 0.23 16.47 19.36; N134 -0.15 15.38 18.47; C135 -0.41 14.18 19.25; H136 -0.59 16.72 20.05; H137 1.10 16.20 19.97; H138 0.48 17.37 18.79; H139 0.46 13.92 19.87; H140 -1.26 14.32 19.93; H141 -0.62 13.33 18.60; C142 -2.62 14.04 16.72; N143 -1.30 13.93 16.10; C144 -0.94 12.54 15.85; H145 -2.67 13.49 17.67; H146 -3.40 13.63 16.06; H147 -2.87 15.09 16.91; H148 -0.95 11.94 16.77; H149 -1.65 12.06 15.15; H150 0.05 12.46 15.40", "the saddle": "Si74 1.22 10.62 12.39; Si82 1.29 15.51 12.83; O98 1.49 11.19 13.89; H102 2.42 11.31 14.13; H104 -1.90 14.32 14.54; O106 1.21 14.97 14.36; H110 2.44 14.78 14.71; Zr113 0.24 15.30 16.34; C114 3.48 15.99 15.96; C115 3.67 14.72 15.30; C116 3.17 13.71 16.20; C117 2.58 14.35 17.28; C118 2.77 15.77 17.13; H119 3.77 16.95 15.55; H120 4.36 14.56 14.49; H121 3.20 12.65 16.02; H122 2.15 13.85 18.15; H123 2.50 16.53 17.85; C124 -1.36 17.94 16.98; N125 -0.41 17.25 16.12; C126 0.49 18.21 15.48; H127 -0.85 18.57 17.72; H128 -2.03 18.59 16.40; H129 -1.97 17.21 17.53; H130 1.06 18.79 16.23; H131 -0.07 18.93 14.87; H132 1.21 17.71 14.82; C133 0.31 16.34 19.31; N134 -0.08 15.29 18.40; C135 -0.31 14.07 19.15; H136 -0.49 16.55 20.04; H137 1.21 16.08 19.88; H138 0.51 17.27 18.77; H139 0.56 13.80 19.77; H140 -1.16 14.18 19.84; H141 -0.53 13.23 18.49; C142 -2.57 13.94 16.69; N143 -1.27 13.88 16.05; C144 -0.87 12.51 15.75; H145 -2.58 13.37 17.63; H146 -3.35 13.52 16.04; H147 -2.85 14.97 16.92; H148 -0.85 11.89 16.66; H149 -1.57 12.04 15.04; H150 0.12 12.48 15.29", "the path's end": "Si74 1.18 10.63 12.43; Si82 1.29 15.47 12.75; O98 1.46 11.21 13.93; H102 2.39 11.33 14.15; H104 -1.71 14.47 14.94; O106 1.19 14.81 14.22; H110 4.01 14.83 14.41; Zr113 0.76 15.04 16.13; C114 3.35 16.28 15.90; C115 4.39 15.44 15.24; C116 4.95 14.64 16.36; C117 4.35 14.99 17.52; C118 3.36 16.02 17.23; H119 2.80 17.07 15.39; H120 5.17 16.08 14.79; H121 5.72 13.88 16.23; H122 4.54 14.58 18.50; H123 2.76 16.53 17.98; C124 -0.29 17.24 18.09; N125 0.12 16.85 16.76; C126 0.07 17.96 15.82; H127 0.37 18.03 18.50; H128 -1.31 17.63 18.11; H129 -0.25 16.39 18.78; H130 0.77 18.75 16.10; H131 -0.94 18.38 15.75; H132 0.33 17.62 14.81; C133 0.97 13.44 18.86; N134 1.32 13.62 17.47; C135 2.14 12.54 16.95; H136 0.43 12.50 19.02; H137 1.87 13.41 19.50; H138 0.34 14.26 19.21; H139 3.06 12.41 17.54; H140 1.60 11.58 16.93; H141 2.46 12.76 15.92; C142 -2.29 14.48 16.89; N143 -1.30 14.12 15.88; C144 -1.20 12.65 15.73; H145 -1.96 14.16 17.89; H146 -3.25 13.99 16.68; H147 -2.44 15.56 16.89; H148 -0.96 12.19 16.69; H149 -2.15 12.24 15.36; H150 -0.42 12.39 15.01"}, "notes_on_the_results": {"doubts": ["The path's start lies 0.59 eV above the adsorbed complex. No path up to it was converged, so a higher saddle may lie there. Or a much easier way may start from that complex.", "The products apart lie below the path's end, so the surface or the molecule has rearranged, and the desorption energy is no plain binding energy.", "By the path's end, H104–N143 formed, and O100–H104 parted too. The equation doesn't show that, and the energies include it.", "By the surface after the step, O100–Zr113 formed, and Zr113–N143 parted too. The equation doesn't show that, and the energies include it.", "One of the potential's lowest adsorbed complexes reacted as DFT relaxed it, by this step or another, so there may be a way with no barrier, or a deeper well before the saddle.", "The path starts where Zr113–C114, Zr113–C115 and Zr113–C116 parted already. No path up to there was converged, so a higher saddle may come first."]}, "run_times": ["search for the step's paths with the learned potential PET-MAD and D3(BJ) (150 atoms): 7,047 s on 16 vCPUs (AMD EPYC).", "first guesses at the step's saddles with the learned potential PET-MAD and D3(BJ) (150 atoms): 594 s on 16 vCPUs (AMD EPYC).", "searches for saddles and their ends with a learned potential, and not DFT, 3 runs (150 atoms): 40 to 563 s each on one shared H100.", "relaxations with a learned potential, and not DFT, 2 runs (139 to 150 atoms): 37 to 61 s each on one shared H100.", "checks of the proposed structures with the learned potential PET-MAD and D3(BJ), 2 runs (150 atoms): 70 to 1,098 s each on 8 vCPUs (AMD EPYC, Intel Xeon).", "search for the lowest product with the learned potential PET-MAD and D3(BJ) (150 atoms): 993 s on 16 vCPUs (AMD EPYC).", "single points of a molecule or a capped cluster in HSE06-D3(BJ), ωB97M-V, r²SCAN+rVV10, in a triple-zeta basis, in PySCF, 2 runs (11 to 18 atoms): 35 to 80 s each on 8 vCPUs (AMD EPYC).", "single points of a molecule or a capped cluster in HSE06-D3(BJ), ωB97M-V, r²SCAN+rVV10, in a triple-zeta basis, in PySCF, 2 runs (38 to 45 atoms): 483 to 821 s each on 16 vCPUs (AMD EPYC, Intel Xeon).", "single points of a molecule or a capped cluster in HSE06-D3(BJ), ωB97M-V, r²SCAN+rVV10, in a triple-zeta basis, in PySCF, 3 runs (56 atoms): 710 to 917 s each on 32 vCPUs (AMD EPYC, Intel Xeon)."]}